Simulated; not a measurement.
{"series": "Mo(CH2CHCH2)* + H* → Mo* + CH3CHCH2*, on the clean faces of conductors", "what_changes": "the face", "about": "These values are gathered from the members' own records, and the series may have further members that aren't given here. A pair of members is compared in the methods that have both. The methods disagree on it if two put it in opposite orders, each by more than any stated margin, and it's otherwise too close to tell if one is within that margin. Signs are counted likewise. A percentage is null where the mean size is within the margin. Agreement between methods doesn't show that they're right.", "quantities": [{"quantity": "the reaction's energy, in eV", "methods_and_checks": ["Plane-wave PAW DFT. rev-vdW-DF2 made the structures and vibrations, from starts that learned potentials proposed, and r²SCAN+rVV10, optB88-vdW and RPBE are single points on those structures. optB88-vdW is close kin to rev-vdW-DF2, so their agreement shows little, and RPBE has no dispersion, so it binds large fragments too weakly. A star marks what is adsorbed. Each fragment is alone in its cell on a clean face, where a film that grows is crowded and rough. Energies are electronic, with no zero-point energy unless they say so. Against 9 binding energies of H, O and small molecules on Ru, Rh and Ir, derived from measurements, the mean absolute error was 0.33 eV (29% of the mean size) in rev-vdW-DF2, 0.49 (43%) in r²SCAN+rVV10, 0.33 (29%) in optB88-vdW and 0.29 (25%) in RPBE. In rev-vdW-DF2, all of them were too strong. RPBE's error is mostly that of NH₃ and two alkanes, which it binds too weakly or not at all. In rev-vdW-DF2, 7 differences between them of over 0.2 eV (0.61 on average) were 25% off, and 100% had the right sign. So rev-vdW-DF2 missed our pass mark (0.2 eV and 25%, with differences under 50% off and 85% right in sign). Trends between faces are barely tested. No measured case had a halogen, a precursor or a large ligand, or was on Mo or a compound. In all 26 whole reactions that were checked against tabulated enthalpies (of metal halides, carbonyls and RuO₄), all four methods put the way from the gaseous precursor to the film too far uphill, by a mean 1.6 to 1.9 eV a molecule (47% to 57% of the mean size). Their spread doesn't show this error, and how it's shared among the steps is unknown."], "members": [{"member": "Mo(110)", "rev-vdW-DF2": 0.57, "r²SCAN+rVV10": 0.64, "optB88-vdW": 0.46, "RPBE": 0.28}, {"member": "Mo(111)", "rev-vdW-DF2": 0.56, "r²SCAN+rVV10": 0.7, "optB88-vdW": 0.54, "RPBE": 0.67}, {"member": "Mo(321)", "rev-vdW-DF2": 0.78, "r²SCAN+rVV10": 0.92, "optB88-vdW": 0.77, "RPBE": 0.72}], "agreement": {"margin": 0.05, "all methods but RPBE": {"on_each_member's_sign": {"agree": 3, "disagree": 0}, "on_each_pair's_order": {"agree": 2, "disagree": 0, "too_close_to_tell": 1}}, "all methods": {"on_each_member's_sign": {"agree": 3, "disagree": 0}, "on_each_pair's_order": {"agree": 1, "disagree": 0, "too_close_to_tell": 2}}, "r²SCAN+rVV10 against rev-vdW-DF2": {"on_each_member's_sign": {"agree": 3, "disagree": 0}, "on_each_pair's_order": {"agree": 2, "disagree": 0, "too_close_to_tell": 1}, "mean_difference": 0.117, "mean_absolute_difference_as_percent_of_the_mean_size": 18.3, "mean_absolute_difference_in_changes_between_members_as_percent_of_their_mean_size": 31.8}, "optB88-vdW against rev-vdW-DF2": {"on_each_member's_sign": {"agree": 3, "disagree": 0}, "on_each_pair's_order": {"agree": 2, "disagree": 0, "too_close_to_tell": 1}, "mean_difference": -0.0467, "mean_absolute_difference_as_percent_of_the_mean_size": 7.3, "mean_absolute_difference_in_changes_between_members_as_percent_of_their_mean_size": 45.5}, "RPBE against rev-vdW-DF2": {"on_each_member's_sign": {"agree": 3, "disagree": 0}, "on_each_pair's_order": {"agree": 1, "disagree": 0, "too_close_to_tell": 2}, "mean_difference": -0.08, "mean_absolute_difference_as_percent_of_the_mean_size": 24.1, "mean_absolute_difference_in_changes_between_members_as_percent_of_their_mean_size": 181.8}}}, {"quantity": "the barrier, as the rise from the reactants to the highest of them, the top and the products, in eV", "methods_and_checks": ["Plane-wave PAW DFT. rev-vdW-DF2 made the structures and vibrations, from starts that learned potentials proposed, and r²SCAN+rVV10, optB88-vdW and RPBE are single points on those structures. optB88-vdW is close kin to rev-vdW-DF2, so their agreement shows little, and RPBE has no dispersion, so it binds large fragments too weakly. A star marks what is adsorbed. Each fragment is alone in its cell on a clean face, where a film that grows is crowded and rough. Energies are electronic, with no zero-point energy unless they say so. Against 15 barriers of small molecules on Ru, Rh, Ir and NiAl, derived from measurements (three are those of functionals that match molecular beams, one of them RPBE), the mean absolute error was 0.41 eV (46% of the mean size) in rev-vdW-DF2, 0.50 (55%) in r²SCAN+rVV10, 0.35 (39%) in optB88-vdW and 0.16 (18%) in RPBE. On average rev-vdW-DF2 put the 7 from the gas 0.56 eV (77%) too low, the 5 splittings on the surface 0.29 eV (31%) too low and the 3 recombinations 0.28 eV (22%) too high. In rev-vdW-DF2, 29 differences between them of over 0.2 eV (0.87 on average) were 58% off, and 86% had the right sign. So rev-vdW-DF2 missed our pass mark (0.2 eV and 25%, with differences under 50% off and 85% right in sign). RPBE met it. Trends between faces are barely tested. No measured case had a halogen, a precursor or a large ligand, or was on Mo or a silicide. In all 26 whole reactions that were checked against tabulated enthalpies (of metal halides, carbonyls and RuO₄), all four methods put the way from the gaseous precursor to the film too far uphill, by a mean 1.6 to 1.9 eV a molecule (47% to 57% of the mean size). Their spread doesn't show this error, and how it's shared among the steps is unknown."], "members": [{"member": "Mo(110)", "r²SCAN+rVV10": 1.31, "optB88-vdW": 1.17, "RPBE": 1.1}, {"member": "Mo(111)", "note": "The saddle's mode hardly changes the reacting Mo–C or C–H distance, so it's mainly another motion, such as a turn, a slide or an approach to the slab. ", "rev-vdW-DF2": 1.24, "r²SCAN+rVV10": 1.44, "optB88-vdW": 1.19, "RPBE": 1.17}, {"member": "Mo(321)", "rev-vdW-DF2": 1.2, "r²SCAN+rVV10": 1.35, "optB88-vdW": 1.22, "RPBE": 1.24}]}]}